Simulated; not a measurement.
{"formula": "Ga3Cl7", "space_group": "Pna2_1", "property": "band gap under pressure", "method": {"name": "r²SCAN+rVV10, from cells of slightly less and more volume with the shape and atoms relaxed, at 0 K", "program": "dft", "known_error": "In our tests of r²SCAN on nine mostly stiff crystals without moments, the gap's dE/d ln V was on average 1.0 eV from the measured one and its dE/dP 7 meV per GPa, though a soft crystal's error per GPa can be many times that."}, "notes": ["The remaining notes are on the crystal's structure and ground state.", "The gap of a halide in r²SCAN+rVV10 is typically 25 to 35% too narrow, by our tests."], "caution": "Some of these results are doubtful; see the notes after them.", "values": {"gap_slope_with_pressure_meV_per_GPa": -69.5, "gap_slope_with_log_volume_eV": 0.81, "least_direct_gap_slope_with_log_volume_eV": 0.75, "hydrostatic_bulk_modulus_GPa": 11.7}, "structure": {"cell": {"a": 11.651, "b": 8.671, "c": 10.446}, "sites": [["Ga", "4a", 0.0956, 0.1376, 0], ["Ga", "4a", 0.1151, 0.6217, 0.1088], ["Ga", "4a", 0.1757, 0.0741, 0.345], ["Cl", "4a", 0.0011, 0.8067, 0.1621], ["Cl", "4a", 0.0177, 0.1797, 0.28], ["Cl", "4a", 0.0324, 0.4555, -0.0175], ["Cl", "4a", 0.1542, 0.8713, 0.465], ["Cl", "4a", 0.2161, 0.5235, 0.2586], ["Cl", "4a", 0.2064, 0.545, 0.6886], ["Cl", "4a", 0.2427, 0.7522, -0.022]], "relaxed_in": "r²SCAN+rVV10", "starting_structure": "a measured one from the Crystallography Open Database"}, "ground_state": {"method": "r²SCAN+rVV10", "program": "dft", "energy_above_hull_meV_per_atom": 14, "band_gap_eV": 4.35, "magnetic_order": "none"}, "notes_on_the_results": {"notes": ["With 2% less and more volume (steps of 0.02 in ln V), and the shape and atoms relaxed, the pressure changes by +0.26 and −0.21 GPa, which is a bulk modulus of 11.7 GPa. Each 1% of volume changes a by 0.35%, b by 0.19% and c by 0.47%.", "The r²SCAN+rVV10 gap changes by −18 meV when squeezed and by +15 meV when stretched, so dE/d ln V is 0.81 eV and dE/dP is −69.5 meV per GPa.", "The least direct gap changes by −16 meV when squeezed and by +14 meV when stretched, so its dE/d ln V is 0.75 eV and its dE/dP is −63.9 meV per GPa.", "A slope of under 1 eV in the volume is within the method's error, so even its sign is unsure.", "The remaining notes are on the crystal's structure and ground state.", "The crystal's relaxation moved far from the starting structure.", "Its volume ends 5% smaller than in the measured structure from which it began, which is beyond the usual error."]}, "run_times": {"this_property": ["r²SCAN+rVV10 relaxation in a fixed cell, 8 runs (40 atoms, 54 k-points): from 31 s (1 step) to 2.5 min (3 steps) on 16 vCPUs, summing to 11 min.", "r²SCAN+rVV10 single point with band energies, 3 runs (40 atoms, 12 k-points, bands at 21 k-points): 19 to 24 s each on 16 vCPUs (AMD EPYC), summing to 63 s.", "Together these used 3.3 vCPU-hours."]}}